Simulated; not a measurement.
{"formula": "SiO2", "space_group": "C2/m", "property": "band gap", "method": {"name": "HSE06, without phonons or spin–orbit coupling, but for the values that name the coupling", "program": "dft"}, "caution": "The crystal's structure or ground state is in some doubt; see the notes after the results.", "values": {"band_gap_eV": 7.3, "gap_type": "direct", "valence_top_at": "Γ", "conduction_bottom_at": "Γ", "least_direct_gap_eV": 7.3, "band_gap_with_spin_orbit_eV": 7.3}, "measured": ["Measured on SiO2 (quartz, P3121): band gap 9.0 eV (approximate).", "Measured on SiO2 (phase not stated): band gap 9.0 eV (300 K).", "Measured on SiO2 (P42/mnm): optical gap 8.75 eV (single crystal, 290 K, optical absorption threshold)."], "structure": {"cell": {"a": 25.584, "b": 5.234, "c": 12.194, "beta": 108.96}, "sites": [["Si", "4i", 0.0638, 0, 0.4121], ["Si", "4i", 0.0684, 0, 0.6682], ["Si", "4i", 0.2827, 0, 0.7199], ["Si", "4i", 0.2826, 0, 0.9821], ["Si", "4i", 0.2877, 0, 0.3604], ["Si", "4i", 0.3698, 0, 0.2143], ["Si", "4i", 0.376, 0, 0.6169], ["O", "4e", 0.25, 0.25, 0], ["O", "4i", 0.0024, 0, 0.6327], ["O", "4i", 0.0866, 0, 0.5526], ["O", "4i", 0.2872, 0, 0.8541], ["O", "4i", 0.3187, 0, 0.2646], ["O", "4i", 0.3322, 0, 0.488], ["O", "4i", 0.3444, 0, 0.0747], ["O", "4i", 0.3442, 0, 0.7113], ["O", "8j", 0.0855, 0.2504, 0.3641], ["O", "8j", 0.0926, 0.2503, 0.7436], ["O", "8j", 0.2497, 0.2503, 0.3446]], "relaxed_in": "r²SCAN", "starting_structure": "a calculated one from the Materials Project"}, "ground_state": {"method": "r²SCAN", "program": "dft", "energy_above_hull_meV_per_atom": 19, "band_gap_eV": 6.21, "magnetic_order": "none"}, "notes_on_the_results": {"notes": ["Spin–orbit coupling doesn't change the gap in r²SCAN on this structure, and so is taken not to change HSE06's.", "The remaining notes are on the crystal's structure and ground state.", "The crystal lies 19 meV per atom above another structure of this formula, a measured one (COD 9005017) in space group P3_221."], "on_the_method": {"known_error": "In our tests on 19 crystals other than halides to which it gave over 6 eV, HSE06 missed the measured gap, mostly an edge of absorption, by 0.65 eV on average, and was usually too narrow."}}, "run_times": {"this_property": ["HSE06 single point with band energies (42 atoms, 10 k-points, bands at 5 k-points): 29 s on 32 vCPUs (AMD EPYC).", "r²SCAN+SOC single point with band energies (42 atoms, 15 k-points, with a search for the band edges over many further k-points): 43 s on 16 vCPUs (AMD EPYC).", "Together these used 27 vCPU-minutes.", "Of these, the runs added for a study of the band edges with spin–orbit coupling (methods run: r²SCAN+SOC) used 11 vCPU-minutes.", "A calculation may also rest on runs that weren't added for it."]}}